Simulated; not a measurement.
{"formula": "BaSr2CaCu", "space_group": "P4/mmm", "property": "Bader charges", "method": {"name": "r²SCAN, with Bader's analysis of the density", "program": "our DFT code", "known_error": "In our tests on over 100 crystals, our DFT code's and VASP's mean charges of an element differed by 0.01 e in the median, and by about 0.3 e at most, in perchlorates, where our DFT code's match a calculation with all the electrons."}, "notes": ["A Bader charge is not an oxidation state: in a salt it's usually smaller, and in an alloy it also counts how the atoms share the space.", "Our own script averages the atoms' charges, and gives any maximum of the density on a bond between two like atoms of a non-metal or metalloid to those atoms.", "Electrons between the atoms, as in an electride, count as an atom's unless the density has a maximum there."], "structure": {"cell": {"a": 6.182, "c": 5.894}, "sites": [["Ba", "1a", 0, 0, 0], ["Sr", "2e", 0, 0.5, 0.5], ["Ca", "1c", 0.5, 0.5, 0], ["Cu", "1d", 0.5, 0.5, 0.5]], "relaxed_in": "r²SCAN", "starting_structure": "a calculated one from the Alexandria database"}, "values": {"mean_charges_e": {"Ba": 0.44, "Sr": 0.92, "Ca": 0.5, "Cu": -2.58}, "mean_basin_volumes_Å3": {"Ba": 52.8, "Sr": 33.2, "Ca": 38.9, "Cu": 62.1}, "electrons_outside_the_atoms_per_formula_unit": 0.21}, "ground_state": {"method": "r²SCAN", "program": "our DFT code", "energy_above_hull_meV_per_atom": 67, "magnetic_order": "none"}, "notes_on_the_results": {"notes": ["The density has maxima away from the nuclei, whose 0.21 electrons per formula unit belong to no atom.", "The basins leave out 2% of the cell, where the density is under 0.001 electrons per bohr³ or belongs to no atom."]}, "run_times": {"this_property": ["Our DFT code, r²SCAN single point with Bader charges (5 atoms, 384 k-points): 21 s on 4 vCPUs (AMD EPYC)."]}}